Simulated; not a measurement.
{"formula": "Ca6S5", "space_group": "C2/m", "property": "band gap", "method": {"name": "HSE06, without phonons or spin–orbit coupling, but for the values that name the coupling", "program": "dft"}, "notes": ["HSE06's band edges were sought on its k-mesh, at points where the ground state's bands lie at or near their edges, and where its own levels pointed to a narrower gap. So a place that symmetry doesn't fix is usually taken from those bands, and is only rough.", "Coordinates of k are in the reciprocal axes of the conventional cell."], "values": {"band_gap_eV": 0.9, "gap_type": "indirect", "valence_top_at": "near k = (0.33, 0.08, 0.29)", "conduction_bottom_at": "zone-boundary point k = (0, 1, 0)", "least_direct_gap_eV": 0.99, "least_direct_gap_at": "zone-boundary point k = (0, 1, 0)", "band_gap_with_spin_orbit_eV": 0.9}, "structure": {"cell": {"a": 6.927, "b": 11.999, "c": 6.929, "beta": 109.49}, "sites": [["Ca", "4i", 0.2511, 0, 0.7496], ["Ca", "8j", 0.249, 0.334, 0.749], ["S", "2a", 0, 0, 0], ["S", "4g", 0, 0.3328, 0], ["S", "4h", 0, 0.1665, 0.5]], "relaxed_in": "r²SCAN+rVV10", "starting_structure": "a calculated one from the Alexandria database"}, "ground_state": {"method": "r²SCAN+rVV10", "program": "dft", "energy_above_hull_meV_per_atom": 44, "band_gap_eV": 0.46, "magnetic_order": "none"}, "notes_on_the_results": {"notes": ["Spin–orbit coupling doesn't change the gap in r²SCAN on this structure, and so is taken not to change HSE06's."], "on_the_method": {"known_error": "In our tests on 27 semiconductors to which it gave under 1 eV, HSE06 missed the measured gap by 0.2 eV on average."}}, "run_times": {"this_property": ["HSE06 single point with band energies (11 atoms, 4×4×4 k-mesh, bands at 2 k-points): 21 s on 16 vCPUs (AMD EPYC).", "r²SCAN single point, 2 runs (11 atoms): 6 s (36 k-points) and 21 s (160 k-points) on 4 vCPUs (AMD EPYC).", "r²SCAN single point with band energies, 2 runs (11 atoms, 100 k-points): 7 s (bands at 40 k-points) and 12 s (bands at 151 k-points) on 16 vCPUs (AMD EPYC).", "r²SCAN+SOC single point with band energies (11 atoms, 4×4×4 k-mesh, with a search for the band edges over many further k-points): 15 s on 16 vCPUs (AMD EPYC).", "Together these used 16 vCPU-minutes.", "Of these, the runs added for a study of the band edges with spin–orbit coupling (methods run: r²SCAN, r²SCAN+SOC) used 11 vCPU-minutes.", "A calculation may also rest on runs that weren't added for it."]}}